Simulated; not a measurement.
{"formula": "Ag2Al2TeSe3", "space_group": "C2", "property": "point defect", "of": {"defect": "N on Se's site", "site": ["Se", "2b", 0, 0.7369, 0.5]}, "method": {"name": "HSE06 supercell at one k-point, with the atoms held where r²SCAN+rVV10 left them after a search in PBEsol, and corrected for its size", "program": "VASP 6.6.1, with our DFT code for the band gap and the permittivities, and pydefect 0.10.1 for the correction"}, "notes": ["Only the nearest neighbours are listed, so longer bonds may be left out.", "The remaining notes are on the crystal's structure and ground state.", "r²SCAN+rVV10 puts Cu's and Ag's filled d levels too high, so such a compound's gap is typically 0.6 to 1.1 eV too narrow, and can close."], "caution": "Some of these results are doubtful; see the notes after them.", "structure": {"cell": {"a": 12.573, "b": 6.013, "c": 6.137, "beta": 117.71}, "sites": [["Ag", "4c", 0.133, 0, 0.873], ["Al", "4c", 0.129, 0.5251, 0.3892], ["Te", "2a", 0, 0.2886, 0], ["Se", "2b", 0, 0.7369, 0.5], ["Se", "4c", 0.2495, 0.2697, 0.7107]], "relaxed_in": "r²SCAN+rVV10", "starting_structure": "a calculated one from the Open Quantum Materials Database"}, "values": {"host_band_gap_eV": 2.19, "stable_charges": [0, -1], "transition_levels": [{"charges": "0/-1", "above_valence_band_eV": null, "below_conduction_band_eV": null}]}, "ground_state": {"method": "r²SCAN+rVV10", "program": "our DFT code", "energy_above_hull_meV_per_atom": 29, "magnetic_order": "none"}, "notes_on_the_results": {"notes": ["Charges from +1 to −1 were calculated, in a supercell of 48 atoms whose images lie 11.1 Å apart. There, at one mean-value k-point, away from Γ, VASP relaxed nine defect structures with PBEsol, and then, with r²SCAN+rVV10, the best at each charge that the defect held. A relaxation stops, often at its first step in the second functional, once it is predicted to gain under 4 meV more in the first or 8 meV in the second, and that gain is counted. One that runs out of steps may have up to 50 meV left. The size correction (after Kumagai and Oba) uses a static permittivity of 8.4 to 8.9 by axis. Of two sites it is on the one that is lowest at a charge of −1, by 0.06 eV in PBEsol. Its other charges were started only there, and on another site its levels may differ.", "VASP then ran HSE06 on three of the defect's structures and on the perfect cell, with the atoms held. Those are the states that were stable in r²SCAN or might become so, and the hybrid hasn't tested any other charge. The valence-band top is the perfect cell's highest level, moved by r²SCAN's step from its k-point to the true top, and the gap of 2.2 eV is HSE06's by our DFT code. These values leave out spin–orbit coupling, which narrows the ground state's gap by 0.06 eV.", "A carrier is widely spread in the hybrid. In so small a cell its exchange with itself and the size correction then make its level too deep, so that isn't settled. In our tests such acceptors came out 0.15 to 0.35 eV deeper than measured.", "As the Fermi level rises through the gap, the defect's charge goes from 0 to −1. (0/−1) isn't settled, and came out 0.21 eV above the valence-band top and 1.99 eV below the conduction-band bottom. No positive state was found to be stable in the gap (though the crossing (+1/0) lies only 0.14 eV inside the valence band).", "Counting from the valence-band top, the study from r²SCAN+rVV10's energies, in the same gap, has (0/−1) at 0.09 eV.", "At a charge of −1, it has 2 Al at 1.80 Å and 2 Ag at 2.26 Å, where Se had 2 Al at 2.40 Å and 2 Ag at 2.64 Å, and lies 0.4 Å off the site. At a charge of 0, with one unpaired electron and 42% of the atoms' spin on two Te, two Ag and two Se, it has 2 Al at 1.80 Å and 2 Ag at 2.25 Å, where Se had 2 Al at 2.40 Å and 2 Ag at 2.64 Å, and lies 0.3 Å off the site.", "At a charge of 0 a carrier has a wide orbital, which in so small a cell gains up to 0.11 eV too much by exchange with itself, so it may be bound that much less."], "on_the_method": {"known_error": "Only two deep acceptors' levels were checked, which were 0.06 and 0.13 eV deeper than measured."}}, "run_times": {"this_property": ["Our DFT code, r²SCAN single point, 2 runs (8 atoms): 8 s (50 k-points) and 30 s (200 k-points) on 4 vCPUs.", "Our DFT code, r²SCAN single point with band energies, 2 runs (8 atoms, 50 k-points): 9 s (bands at 5 k-points) and 18 s (bands at 106 k-points) on 4 vCPUs (AMD EPYC).", "Our DFT code, HSE06 single point with band energies (8 atoms, 50 k-points, bands at 3 k-points): 92 s on 16 vCPUs (AMD EPYC).", "Our DFT code, r²SCAN single point with band energies (8 atoms, 5×5×5 k-mesh, bands at 4 k-points): 18 s on 4 vCPUs (AMD EPYC).", "Our DFT code, r²SCAN DFPT Γ-point phonons, permittivity and Born charges with their ground state (8 atoms, 75 k-points, 7×7×7 k-mesh for the density and further k-points of its own for the field's response): 78 s on 16 vCPUs (AMD EPYC).", "pydefect, finite-size charge corrections, 11 runs: 3 to 4 s each on 4 vCPUs (AMD EPYC), summing to 38 s.", "Its runs, timed or not, include those on the perfect crystal, and the semilocal search for the defect's structures."]}}